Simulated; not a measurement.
{"formula": "Zr2Co2Pt", "space_group": "P4/mbm", "property": "plasma frequency and Fermi velocity", "method": {"name": "r²SCAN", "program": "The DFT code and BoltzTraP2 26.3.1", "known_error": "In our tests on 28 metals, its plasma frequencies missed the measured ones by 13% in the median and were mostly too high, most of all in the magnets Fe and FeSn, at 1.7 and 2.6 times the measured."}, "notes": ["BoltzTraP2 interpolated the bands from 140 irreducible k-points. The sums over the Fermi surface are at 300 K, without spin–orbit coupling. The plasma frequency is Drude's, unscreened. All electrons are taken to have one mean free path λ, which isn't calculated. Correlations that make electrons heavier are left out.", "These are the figures of the magnetic order that is given, and can change much with that order.", "The remaining notes are on the crystal's structure and ground state.", "r²SCAN puts the magnetic metals Cr, Fe and Co too low in energy beside many of their compounds, so one that has been made can seem unstable, most of all where that element is among its competing phases.", "r²SCAN can give a metal moments that are too large, or that the real one lacks, and can choose the wrong order."], "structure": {"cell": {"a": 6.87, "c": 3.357}, "sites": [["Zr", "4g", 0.1818, 0.6818, 0], ["Co", "4h", 0.3807, 0.8807, 0.5], ["Pt", "2b", 0, 0, 0.5]], "relaxed_in": "r²SCAN", "starting_structure": "a calculated one from the Open Quantum Materials Database"}, "values": {"plasma_frequency_eV": 3.7, "rms_fermi_velocity_1e5_m_per_s": 3.59, "resistivity_times_mean_free_path_1e-16_ohm_m2": 13.7, "lowest_plasma_frequency_eV": 3.58, "highest_plasma_frequency_eV": 3.94, "resistivity_times_mean_free_path_along_best_axis_1e-16_ohm_m2": 12.2, "resistivity_times_mean_free_path_along_worst_axis_1e-16_ohm_m2": 14.5, "spin_polarisation_of_current_percent": 13}, "ground_state": {"method": "r²SCAN", "program": "dft", "energy_above_hull_meV_per_atom": 105, "magnetic_order": "ferromagnetic"}, "notes_on_the_results": {"notes": ["The plasma frequency is 3.58 eV in the ab plane and 3.94 along c, with a root mean square of 3.70.", "The resistivity times λ is 14.5 × 10⁻¹⁶ Ω m² in the ab plane and 12.2 along c, with a harmonic mean of 13.7.", "The mean plasma frequency is 2.78 eV for the majority spin and 2.44 eV for the minority spin, which add in squares. In these sums the two spins have 0.34 and 0.30 states per eV and atom, with root-mean-square velocities of 3.69 and 3.48 × 10⁵ m/s. With one relaxation time, the current's spin polarisation is 13%, in favour of the majority spin."]}, "run_times": {"this_property": ["r²SCAN single point with band energies, 3 runs (10 atoms, 500 k-points, spin-polarised): from 15 s (bands at 140 k-points) to 25 s (bands at 320 k-points) on 16 vCPUs (AMD EPYC), summing to 56 s.", "BoltzTraP2, band interpolation and Boltzmann transport, 2 runs (10 atoms, 19 bands): 5 s (60 irreducible k-points) and 6 s (140 irreducible k-points) on 4 vCPUs (Intel Xeon).", "Together these used 16 vCPU-minutes."]}}